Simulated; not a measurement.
{"what": "Modifying a surface, as before an etch: added HCl, on α-quartz SiO₂(10-10) with 7.6 vicinal silanols per nm²", "coverage": "8 HCl molecules in the cell, which is 6.1 per nm², or 8/5 for each (1×1) cell of the unreconstructed face", "series": "The coverage changes, through 1, 2, 4, 6 and 8 in the cell.", "method": "Plane-wave PAW DFT in our DFT code, with a smooth cutoff centred on 570 eV, a Γ-centred 2×2 mesh, a dipole correction, and Gaussian smearing of 0.02 eV, extrapolated to zero. Slabs and gases were relaxed in r²SCAN+rVV10. RPBE, rev-vdW-DF2 and HSE06 are single points on the r²SCAN+rVV10 structures and lattice, and of those only rev-vdW-DF2 has dispersion. The cell keeps the untreated lattice, so a modified layer can be strained. Energies have no zero-point, thermal or spin–orbit terms, and none is a barrier. Each slab's energy had a search for lower electronic states, spin-polarised ones included (a lighter one in HSE06). Each gas is the lowest of a few shapes, in each functional's own lowest spin, which needn't be the measured ground state.", "starting_surface": "H₂₀O₇₀Si₃₀, over 130.8 Å². The slab was cut from the bulk crystal, with six planes of Si. Its lowest layers are held at the bulk's places, and their cut bonds are capped with OH. Its top was annealed with the learned potential PET-MAD-S 1.6, and r²SCAN+rVV10 then chose among several forms.", "search": "Basin hopping with short anneals, on the learned potentials PET-MAD-XS and PET-MAD-S (1.6), which have no spin, tried 10,256 structures, with the added atoms on the surface, in its bonds and beneath it. The lowest structures with other added elements were also tried here, first on a learned potential. The surface's own atoms could move, but none was added or lost. A structure didn't count if a molecule had come off (but for a hydride that hydrogen bonds hold), if two like added atoms had bonded, if one lay among the held atoms, or if it stood over 6 Å above the starting top. DFT calculated 16 of them and relaxed 14, with PET-MAD-S choosing the optimiser's steps. The lowest in this cell needn't be the real surface's form, nor one that it can reach.", "known_errors": "This surface's values haven't been checked against measurements. On elemental metals, r²SCAN+rVV10 overbound 14 measured adatoms by a mean 12% of their bonds (0.41 eV), and RPBE erred by 5%. Against nine measured enthalpies of reactions among main-group gases, the bare electronic energies were off by a mean 2% (0.16 eV) in r²SCAN+rVV10, 8% in RPBE, 5% in rev-vdW-DF2 and 2% in HSE06. Against four of tungsten's fluorides, which also lack spin–orbit coupling, r²SCAN+rVV10 overbound by a mean 7% (0.9 eV). Removal energies haven't been checked against measurements, and aren't etch rates. They can jump by several eV between coverages, with how well the hole heals. Of about 1,600 whose remaining atoms another calculation also reached, a fifth were over 10% lower with the rest in its lowest known form. RPBE's removal energies can be far below the others'. In one test each on Si, TiN and HfO₂, relaxing the slabs in RPBE at its own volume raised them by 1, 5 and 19% (up to 0.65 eV), which closed under a fifth of that difference. A second search, twice as hard and from another seed, ended over 0.05 eV a cell above or below the first in 3 of 78 plain overlayers, and in 33 of 76 rebuilt layers. Those 33 differed by a median 3% of the mean reaction energy (0.04 eV), and four by over 10%. On the same structures and one k-point, VASP differed from our DFT code by a mean 0.7% in both 173 reaction energies (0.01 eV) and 100 removal energies (0.03 eV).", "lowest_structure_in_r²SCAN+rVV10": "The added atoms lie on the surface, and break none of its back bonds. Still whole: 5 of the 8 HCl. Formed, and still on the surface: 1 H₂O (1 bonded to an atom of the surface) and 1 H₃O⁺.", "reaction_energies_eV (negative is downhill)": [{"reaction": "HCl(g) → HCl(surface, split or whole)", "mean_from_the_starting_surface": {"r²SCAN+rVV10": -0.42, "RPBE": -0.01, "rev-vdW-DF2": -0.38, "HSE06": -0.19}, "methods_on_its_sign": "too near zero to tell", "mean_from_6_to_8_in_the_cell": {"r²SCAN+rVV10": -0.34, "RPBE": 0.04, "rev-vdW-DF2": -0.31, "HSE06": -0.15}}], "taking_off_an_atom": {"about": "The energy to take one atom of the surface into the gas, alone or with ligands from within 5 Å. PET-MAD-S ranked up to 12 unlike atoms that have enough within that reach, mostly with only their own and the nearest others, and DFT relaxed what the easiest of those left behind. That had no further search, so each value is an upper bound on its reaction's energy in this cell. A lone atom was taken from a modified site. Bonds and moves are net changes, since a like atom can drop into the hole. Only these products were tried.", "from_this_surface": [{"leaves_as": "SiCl₄(g)", "its_unpaired_electrons_in_r²SCAN+rVV10": 0, "energy_eV": {"r²SCAN+rVV10": 5.1, "RPBE": 2.93, "rev-vdW-DF2": 4.62, "HSE06": 3.98}, "methods_on_the_sign": "they agree", "bonds_cut": {"Si–O": 4, "Cl–H": 3, "Si–Cl": 1}, "net_bonds_gained_by_the_rest": {"O–H": 3, "Si–O": 1, "Cl–H": -1}, "its_ligands": "It had none of its 4 ligands, and took 4 from other atoms.", "atoms_tried": 1, "largest_move_of_the_rest_Å": 4.4}, {"leaves_as": "H₂O(g)", "its_unpaired_electrons_in_r²SCAN+rVV10": 0, "energy_eV": {"r²SCAN+rVV10": 0.99, "RPBE": 0.46, "rev-vdW-DF2": 0.92, "HSE06": 0.73}, "methods_on_the_sign": "they agree", "bonds_cut": {"Si–O": 1, "Cl–H": 1}, "net_bonds_gained_by_the_rest": {"Si–Cl": 1}, "its_ligands": "It had 1 of its 2 ligands, and took 1 from other atoms.", "atoms_tried": 12, "largest_move_of_the_rest_Å": 2.57}]}, "the_modified_layer": {"about": "All in r²SCAN+rVV10, as means over each group. For the surface's own atoms, two numbers are the values before and after the modification. Bonds are judged by distance. A back bond joins two of the starting surface's atoms, other than H and terminal groups, and counts as broken once it's 25% longer or another atom has gone into it. ICOHP (more negative for a stronger covalent bond, and not a bond energy) and the bond order ICOBI come from our DFT code's own, still provisional projection, and compare only between bonds of the same elements. Bader's charges are left out where their basins are in doubt. Löwdin's depend on the projection, and show only trends.", "added_atoms": [{"atoms": "6 Cl, bonded to 1 H", "height_over_those_Å": 0.53, "Bader_charge_e": -0.44, "Löwdin_charge_e": -0.24, "Cl–H": {"length_Å": 1.375, "range_Å": [1.31, 1.66], "ICOHP_eV": -6.79, "ICOBI": 0.74}}, {"atoms": "1 Cl, bonded to 1 Si", "height_over_those_Å": 1.86, "Bader_charge_e": -0.77, "Löwdin_charge_e": -0.2, "Cl–Si": {"length_Å": 2.012, "ICOHP_eV": -8.44, "ICOBI": 0.94}}, {"atoms": "1 Cl, held by hydrogen bonds alone", "Bader_charge_e": -0.7, "Löwdin_charge_e": -0.5}, {"atoms": "5 H, bonded to 1 Cl", "height_over_those_Å": -0.32, "Bader_charge_e": 0.38, "Löwdin_charge_e": 0.25, "H–Cl": {"length_Å": 1.319, "ICOHP_eV": -7.44, "ICOBI": 0.82}}, {"atoms": "2 H, bonded to 1 O", "height_over_those_Å": -0.4, "Bader_charge_e": 0.66, "Löwdin_charge_e": 0.4, "H–O": {"length_Å": 1.016, "ICOHP_eV": -8.25, "ICOBI": 0.64}}, {"atoms": "1 H, bonded to 1 Cl and 1 O", "height_over_those_Å": -0.28, "Bader_charge_e": 0.59, "Löwdin_charge_e": 0.33, "H–O": {"length_Å": 1.112, "ICOHP_eV": -6.24, "ICOBI": 0.5}, "H–Cl": {"length_Å": 1.658, "ICOHP_eV": -3.57, "ICOBI": 0.39}}], "lowest_and_highest_added_atom_over_the_starting_top_Å": [0.52, 2.42], "mean_distance_to_the_nearest_like_added_atom_Å": {"Cl": 3.48, "H": 2.65}, "the_surface's_atoms": [{"atoms": "1 O, bonded to 1 H of the added atoms", "rise_Å": -0.2, "Bader_charge_e": [-1.46, -1.45], "change_of_Löwdin_charge_e": 0.09}, {"atoms": "1 lifted O, bonded to 2 H of the added atoms", "rise_Å": 2.22, "Bader_charge_e": [-1.49, -1.23], "change_of_Löwdin_charge_e": 0.25}, {"atoms": "1 Si, bonded to 1 Cl of the added atoms", "rise_Å": 0.0, "Bader_charge_e": [3.35, 3.3], "change_of_Löwdin_charge_e": -0.15, "back_bonds_an_atom": {"before": 3.0, "kept": 3.0}, "kept_back_bonds": {"to": "O", "length_Å": [1.62, 1.615], "ICOHP_eV": [-8.96, -8.81], "ICOBI": [0.745, 0.748]}}], "broken_back_bonds_in_the_cell": 0, "held_by_hydrogen_bonds_alone": {"H₃O⁺": 1, "HCl": 5, "Cl⁻": 1}}, "levels_eV": {"about": "The edges are the highest filled and lowest empty levels on the mesh, from the vacuum over the top face. The whole slab's are often states of its untreated back, so the upper half's take only levels with a third or more of their weight above about the starting slab's middle, and can jump by 1 eV or more as a level crosses that share. They are a thin slab's, which may be surface states, and aren't the bulk's ionisation energy or electron affinity.", "edges": {"r²SCAN+rVV10": {"before": {"whole_slab": [-8.49, -2.05], "upper_half": [-8.49, -2.05]}, "after": {"whole_slab": [-8.25, -2.71], "upper_half": [-8.25, -2.08]}}, "HSE06": {"before": {"whole_slab": [-9.4, -1.85], "upper_half": [-9.4, -1.43]}, "after": {"whole_slab": [-8.86, -2.55], "upper_half": [-8.86, -1.86]}}}, "rise_of_the_vacuum_level_over_the_held_atoms'_potential": {"r²SCAN+rVV10": 0.72, "RPBE": 0.76, "rev-vdW-DF2": 0.69, "HSE06": 0.73}}, "other_structures": {"others_that_r²SCAN+rVV10_relaxed_to_within_0.01_to_0.2_eV_a_cell": 5, "some_with_other_sites_or_bonds (which needn't be the next lowest)": [{"r²SCAN+rVV10_energy_above_this_one_eV_a_cell": 0.15, "added_atoms": "4 Cl bonded to 1 H; 4 H bonded to 1 O; 3 H bonded to 1 Cl; 2 Cl bonded to 1 Si; 2 Cl held by hydrogen bonds alone; 1 H bonded to 1 Cl and 1 O. Broken bonds of the surface's own: 0."}, {"r²SCAN+rVV10_energy_above_this_one_eV_a_cell": 0.61, "added_atoms": "4 Cl bonded to 1 H; 4 H bonded to 1 Cl; 4 H bonded to 1 O; 2 Cl bonded to 1 Si; 2 Cl held by hydrogen bonds alone. Broken bonds of the surface's own: 1."}]}, "structure": {"about": "Relaxed in r²SCAN+rVV10, in Cartesian Å, and without its 65 deepest atoms.", "cell": [[11.121, 0.0, 0.0], [0.937, 11.766, 0.0], [0.0, 0.0, 29.0]], "added": ["H 4.63 0.26 13.44", "Cl 5.64 9.86 13.40", "Cl 11.63 10.05 13.32", "H 7.91 3.69 13.27", "H 10.57 10.83 13.22", "Cl 1.31 3.17 13.21", "H 11.27 3.80 13.16", "Cl 4.36 1.50 13.13", "Cl 9.43 4.84 13.12", "Cl 3.23 7.12 12.94", "Cl 8.05 0.34 12.88", "H 6.55 3.34 12.39", "H 4.88 10.19 12.37", "H 2.33 6.46 12.22", "H 9.39 4.34 11.55", "Cl 8.43 8.34 11.53"], "others": ["O 7.08 3.11 13.23", "H 7.36 2.13 13.18", "H 9.35 1.14 11.67", "H 11.61 9.02 11.42", "H 1.87 1.94 11.39", "H 4.52 6.59 11.34", "H 7.55 11.02 11.34", "O 5.81 3.74 11.06", "O 4.00 10.73 11.06", "H 3.73 11.67 11.03", "H 5.51 4.68 10.98", "O 1.23 6.03 10.97", "O 9.93 1.51 10.93", "H 0.90 6.95 10.84", "H 9.61 2.86 10.65", "O 2.20 1.52 10.57", "O 4.99 6.20 10.57", "O 11.75 8.60 10.54", "O 9.36 3.89 10.53", "O 7.26 10.97 10.41", "O 2.59 4.05 9.90", "O 5.17 8.73 9.87", "O 0.93 11.12 9.84", "O 6.93 1.74 9.80", "O 9.54 6.34 9.74", "Si 8.51 7.59 9.67", "Si 5.85 2.92 9.65", "Si 4.18 9.98 9.64", "Si 10.08 0.55 9.60", "Si 1.58 5.26 9.59", "Si 2.82 2.51 9.44", "Si 5.49 7.23 9.40", "Si 1.20 9.59 9.37", "Si 7.06 0.18 9.36", "O 4.41 2.30 9.25", "Si 9.80 4.85 9.24", "O 7.07 7.03 9.19", "O 9.59 11.68 9.18", "O 2.77 9.39 9.11", "O 11.36 4.62 8.92", "O 9.05 8.65 8.58", "O 2.22 6.32 8.55", "O 4.76 11.00 8.52", "O 6.34 3.95 8.50", "O 10.64 1.58 8.49", "O 2.09 2.19 8.04", "O 4.75 6.88 8.00", "O 11.56 9.25 7.99", "O 8.92 4.47 7.97", "O 7.28 11.68 7.94", "Si 10.16 8.71 7.40", "Si 3.35 6.36 7.40", "Si 0.71 1.64 7.40", "Si 5.89 11.07 7.38", "Si 7.50 3.98 7.38"]}, "beyond_DFT": {"method": "The RPA is exact exchange and the random-phase approximation's correlation on PBEsol's orbitals, in our DFT code, as single points without spin on the r²SCAN+rVV10 structures, and rSE adds renormalised single excitations. The slabs have one shifted k-point, or 2×2 where that needed a large correction, and 10 Å or more of vacuum, and the response a cutoff of 200 eV, with our DFT code's own corrections for the mesh and that cutoff. A 2×2 mesh moved three such energies by at most 2%, and six with large corrections by 1 to 22% (about 0.02 eV at most). 400 eV moved three on Si(100) by about 1%. These values haven't been checked against measurements.", "k_mesh": "1×1", "reaction": "HCl(g) → HCl(surface, split or whole)", "mean_from_the_starting_surface_eV": {"RPA": -0.22, "RPA+rSE": -0.31}}, "run_times": ["r²SCAN+rVV10 relaxation of the starting surface in our DFT code, with other functionals' single points (120 atoms): 678 s on 16 vCPUs (Intel Xeon).", "r²SCAN+rVV10 relaxations of a gas in our DFT code, with other functionals' single points, 3 runs (2 to 5 atoms): 71 to 800 s each on 8 vCPUs (AMD EPYC).", "r²SCAN+rVV10 relaxations with the treatment undone, in our DFT code (120 atoms): 197 s on 16 vCPUs (Intel Xeon 6975P-C).", "HSE06 single points in our DFT code, from r²SCAN+rVV10's states, 2 runs (120 to 136 atoms): 42 to 70 s each on one H100.", "basin hopping on the learned potentials PET-MAD-XS and PET-MAD-S (1.6), 2 runs (136 atoms): 3,210 to 4,438 s each on 16 vCPUs (AMD EPYC, Intel Xeon).", "r²SCAN+rVV10 relaxations of a coverage's candidates in our DFT code, with other functionals' single points (136 atoms): 2,942 s on 16 vCPUs (AMD EPYC).", "relaxations with a learned potential, and not DFT (136 atoms): 3 s on one shared H100.", "r²SCAN+rVV10 relaxations of the surfaces that products leave behind, in our DFT code, with other functionals' single points, 2 runs (133 atoms): 1,752 to 2,219 s each on 16 vCPUs (AMD EPYC 9755).", "the RPA on PBEsol's orbitals, in our DFT code, 3 runs (2 to 136 atoms): 12 to 54 s each on one H100."]}